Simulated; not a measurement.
{"formula": "CuIn3As2Se2", "space_group": "P-4m2", "property": "surface energy and work function", "of": {"face": "(1 0 1)", "terminations": ["As, with In at 0.53 Å and Se at 0.93 Å beneath it as cut", "In, with As at 0.52 Å and Cu at 1.05 Å beneath it as cut"]}, "method": {"name": "r²SCAN+rVV10 on a slab", "program": "dft", "known_error": "In our r²SCAN tests, work functions were 0.2 eV too low on average and up to 0.7 (37 faces of 16 crystals), and five elements' mean surface energies within 21% of measurement; compounds' are untested."}, "notes": ["The surface stress is rough: in our test on one face of a metal, it went from 0.8 to 1.9 N/m with the mesh and the thickness.", "The cut breaks 3.8 In–As (2.61 to 2.62 Å), 1.9 Cu–Se (2.43 Å) and 1.9 In–Se (2.63 Å) bonds per nm², for the two new faces together.", "The slab's two sides differ, so its energy and stress are their means, and any pair of numbers is in the order of the terminations.", "The slab is bare and stoichiometric. A learned potential (PET-OMat) chose its cut and starting positions, from which r²SCAN+rVV10 relaxed it, with its middle held. A reconstruction may have been missed, and no other thickness was tried.", "The remaining notes are on the crystal's structure and ground state.", "r²SCAN+rVV10 puts Cu's and Ag's filled d levels too high, so such a compound's gap is typically 0.6 to 1.1 eV too narrow, and can close."], "values": {"mean_surface_energy_J_per_m2": 0.74, "work_function_eV": [5.45, 4.07], "mean_tensile_surface_stress_averaged_over_directions_N_per_m": 0.4, "outer_atoms_move_out_from_slab_middle_A": [{"As": 0.31}, {"In": -0.61}]}, "structure": {"cell": {"a": 4.224, "c": 11.731}, "sites": [["Cu", "1a", 0, 0, 0], ["In", "1d", 0, 0, 0.5], ["In", "2f", 0.5, 0.5, 0.2365], ["As", "2g", 0, 0.5, 0.3678], ["Se", "2g", 0, 0.5, 0.8974]], "relaxed_in": "r²SCAN+rVV10", "starting_structure": "a calculated one from the Materials Project", "slab": {"atoms": 24, "thickness_A": 11.9, "surface_cell": {"a": 4.22, "b": 12.47, "gamma": 90.0}}}, "ground_state": {"method": "r²SCAN+rVV10", "program": "dft", "energy_above_hull_meV_per_atom": 8, "magnetic_order": "none"}, "notes_on_the_results": {"notes": ["Another cut of this face gives 0.81 J/m², as the mean of its two sides."]}, "run_times": {"this_property": ["The learned potential PET-OMat, first guess at the structure, which DFT may not use (8 atoms): 9 s on 4 vCPUs (AMD EPYC).", "The learned potential PET-OMat, screening and relaxations of candidate slabs, 3 runs (at most 112 atoms): from 39 s (1 face) to 5.8 min (14 faces) on 16 vCPUs, summing to 7.5 min.", "r²SCAN+rVV10 relaxation in a fixed cell (16 atoms, 49 k-points, cell with vacuum, 4 steps): 37 s on 4 vCPUs (Intel Xeon 6975P-C).", "r²SCAN+rVV10 relaxation in a fixed cell (24 atoms, 36 k-points, cell with vacuum, 6 steps): 2.1 min on 16 vCPUs (AMD EPYC).", "r²SCAN+rVV10 single point, 3 runs: from 51 s (8 atoms, 1,040 k-points) to 2.7 min (16 atoms, 600 k-points) on 4 vCPUs, summing to 5.6 min.", "r²SCAN+rVV10 single point (24 atoms, 65 k-points, cell with vacuum): 70 s on 16 vCPUs (AMD EPYC).", "r²SCAN+rVV10 single point with band energies (16 atoms, 100 k-points, bands at 17 k-points, cell with vacuum): 63 s on 4 vCPUs (AMD EPYC).", "r²SCAN+rVV10 relaxation in a fixed cell, 2 runs (24 atoms, 27 k-points, cell with vacuum, 5 steps): 64 to 69 s each on 16 vCPUs (AMD EPYC).", "r²SCAN+rVV10 single point, 3 runs: from 31 s (8 atoms, 1,105 k-points) to 68 s (24 atoms, 65 k-points, cell with vacuum) on 16 vCPUs (AMD EPYC), summing to 2.7 min.", "Together these used 4.7 vCPU-hours.", "These runs were for 4 cuts of its faces together."]}}